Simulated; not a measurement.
{"formula": "Cs3KMo2S8", "space_group": "P-3m1", "property": "electric field gradients and quadrupole couplings", "method": {"name": "r²SCAN+rVV10", "program": "dft", "known_error": "In our tests on 74 crystals, 83 quadrupole couplings of various elements lay typically 10% from the measured ones, and within 25% four times in five, though small ones can be far off."}, "notes": ["The gradients are for atoms at rest. Vzz is the tensor's principal value of largest size. A coupling is the size of eQVzz/h, for the isotope's tabulated quadrupole moment Q (Stone, IAEA, INDC(NDS)-0833, 2021). A site's number counts its element's sites in the structure's order.", "The remaining notes are on the crystal's structure and ground state.", "The gap in r²SCAN+rVV10 is typically 20 to 30% too narrow, by our tests."], "structure": {"cell": {"a": 7.354, "c": 9.873}, "sites": [["Cs", "1a", 0, 0, 0], ["Cs", "2d", "1/3", "2/3", 0.3591], ["K", "1b", 0, 0, 0.5], ["Mo", "2d", "1/3", "2/3", 0.7877], ["S", "2d", "1/3", "2/3", 1.0061], ["S", "6i", 0.1721, 0.8279, 0.7099]], "relaxed_in": "r²SCAN+rVV10", "starting_structure": "a calculated one from the Alexandria database"}, "values": {"sites": {"Cs1": {"Vzz_1e21_V_per_m2": -6.28, "asymmetry": 0.0, "isotope": "133Cs", "quadrupole_coupling_size_MHz": 0.521, "highest_NQR_line_MHz": 0.112}, "Cs2": {"Vzz_1e21_V_per_m2": -0.55, "asymmetry": 0.0, "isotope": "133Cs", "quadrupole_coupling_size_MHz": 0.045, "highest_NQR_line_MHz": 0.01}, "K": {"Vzz_1e21_V_per_m2": -1.38, "asymmetry": 0.0, "Vzz_axis": "along c", "isotope": "39K", "quadrupole_coupling_size_MHz": 2.01, "highest_NQR_line_MHz": 1.01}, "Mo": {"Vzz_1e21_V_per_m2": -2.05, "asymmetry": 0.0, "isotope": "95Mo", "quadrupole_coupling_size_MHz": 1.09, "highest_NQR_line_MHz": 0.328}, "S1": {"Vzz_1e21_V_per_m2": -0.04, "asymmetry": 0.0, "isotope": "33S", "quadrupole_coupling_size_MHz": 0.067, "highest_NQR_line_MHz": 0.033}, "S2": {"Vzz_1e21_V_per_m2": -1.87, "asymmetry": 0.63, "isotope": "33S", "quadrupole_coupling_size_MHz": 3.14, "highest_NQR_line_MHz": 1.67}}}, "ground_state": {"method": "r²SCAN+rVV10", "program": "dft", "energy_above_hull_meV_per_atom": 45, "magnetic_order": "none"}, "run_times": {"this_property": ["r²SCAN+rVV10 single point with electric field gradients (14 atoms, 100 k-points): 23 s on 4 vCPUs (Intel Xeon)."]}}